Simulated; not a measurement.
{"fragment": "CCCCC", "formula": "C5", "face": "IrSi(011)", "about": "Part of a survey of atoms and small clusters of C, B, Si and P, some with N or O, which a precursor or co-reactant might leave in the thermal atomic layer deposition of IrSi on itself. The slab was cut from the crystal at rev-vdW-DF2's lattice (a = 5.556, b = 3.295, c = 6.265 Å), and is 7.4 Å thick, with its lowest 50% of atoms held and Si outermost. In rev-vdW-DF2 it had the lowest surface energy, by only 1 to 3%, of 38 endings of 9 low-index faces that aren't polar, each in its smallest cell, at chemical potentials midway between those of the film's equilibria with its two neighbouring solids. In rev-vdW-DF2's tests of this slab with Cl, CO and an adatom, a finer k-mesh than the energies' moved an energy of adsorption by up to 0.03 eV (1.6%), and more held layers by 0.07 eV (4.1%), where the percentages are of those energies' mean size.", "method": "Plane-wave PAW DFT. rev-vdW-DF2 made the structures and vibrations, from starts that learned potentials proposed, and r²SCAN+rVV10, optB88-vdW and RPBE are single points on those structures. optB88-vdW is close kin to rev-vdW-DF2, so their agreement shows little, and RPBE has no dispersion, so it binds large fragments too weakly. A star marks what is adsorbed. Each fragment is alone in its cell on a clean face, where a film that grows is crowded and rough. Energies are electronic, with no zero-point energy unless they say so. The slab is Ir48Si48, with its lowest 48 atoms held, in a cell of 1.57 nm² by 22.5 Å, with a dipole correction. Its k-mesh is 2×2 shifted for structures and 2×2 shifted for energies, which are extrapolated from a Gaussian smearing of 0.2 eV. Each energy had a search for lower electronic states. rev-vdW-DF2's also tested for a magnet, and the other methods have spin only where it found one. Free molecules and solids were relaxed in rev-vdW-DF2 too, in cells and meshes of their own, and each method has one cutoff for them and the slab. Atoms count as bonded within 1.22 times the sum of their covalent radii plus 0.1 Å, and hollows of different stacking aren't told apart. Wavenumbers are with the slab held still, so by the reduced mass the stretch of a bond to one of its atoms is too low, by up to about half where that atom is much the lighter.", "search": "The learned potential PET-MAD relaxed 112 starts, which were made by docking it at random sites. It then tried 96 changes to the lowest. Another learned potential relaxed 144 more starts. DFT relaxed 5 of the proposed structures.", "known_errors": ["Against 9 binding energies of H, O and small molecules on Ru, Rh and Ir, derived from measurements, the mean absolute error was 0.33 eV (29% of the mean size) in rev-vdW-DF2, 0.49 (43%) in r²SCAN+rVV10, 0.33 (29%) in optB88-vdW and 0.29 (25%) in RPBE. In rev-vdW-DF2, all of them were too strong. RPBE's error is mostly that of NH₃ and two alkanes, which it binds too weakly or not at all. In rev-vdW-DF2, 7 differences between them of over 0.2 eV (0.61 on average) were 25% off, and 100% had the right sign. So rev-vdW-DF2 missed our pass mark (0.2 eV and 25%, with differences under 50% off and 85% right in sign). Trends between faces are barely tested. No measured case had a halogen, a precursor or a large ligand, or was on Mo or a compound.", "No measured case had B, Si, P, a bare cluster or a C–C scission, and the error in an energy of formation grows with each atom.", "A random 75 early fragments were searched again, about three times as hard and from another seed. In rev-vdW-DF2 that found a state over 0.1 eV lower (3% of a mean formation energy) in 6 of them, by at most 0.8 eV. The larger ones among them had had about 50 to 65 starts on PET-MAD, where later ones have 112."], "formation_energy_eV": {"reaction": "5 CH4(g) → CCCCC* + 10 H2(g)", "rev-vdW-DF2": 10.24, "r²SCAN+rVV10": 10.96, "optB88-vdW": 10.22, "RPBE": 11.6, "range": "1.38 eV, 13% of their mean size (0.74 eV without RPBE)", "signs": "agree"}, "formation_energy_per_atom_eV": {"rev-vdW-DF2": 2.05, "r²SCAN+rVV10": 2.19, "optB88-vdW": 2.04, "RPBE": 2.32}, "in_rev-vdW-DF2": {"bonded": "C to 1 Ir and 1 Si (×2); C to 1 Ir (×2); C to 1 Si", "bonds_to_the_slab_Å": {"C1–Si(s)": [1.82], "C1–Ir(s)": [2.3], "C2–Ir(s)": [2.36], "C3–Si(s)": [2.0], "C4–Ir(s)": [2.46], "C5–Si(s)": [1.82], "C5–Ir(s)": [2.27]}, "own_bonds_Å": {"C1–C2": 1.27, "C2–C3": 1.38, "C3–C4": 1.36, "C4–C5": 1.28}, "bader_charge_e": -2.2, "bader_charges_e": {"C1": -0.67, "C2": -0.22, "C3": -0.4, "C4": -0.17, "C5": -0.73}, "work_function_eV": {"clean": 4.95, "with_it": 5.0}, "d_band_centre_of_the_bonded_atoms_when_clean_eV": -2.11, "largest_move_of_a_slab_atom_Å": 0.33, "poses_and_their_eV_above_it_on_the_structures_mesh": [["C to 1 Ir and 1 Si (×2); C to 1 Ir (×2); C to 1 Si", 0.0], ["C to 2 Ir and 1 Si (×2); C to 1 Ir and 1 Si", 0.04], ["C to 1 Ir and 1 Si (×2)", 0.17], ["C to 2 Ir and 1 Si (×2); C to 1 Ir and 1 Si", 0.2], ["C to 2 Ir and 1 Si (×2); C to 1 Ir", 0.21]], "structure_Å": "C1 0.00 0.00 1.34; C2 0.77 0.98 1.61; C3 1.05 2.33 1.61; C4 2.12 3.17 1.75; C5 2.68 4.22 1.29; Ir(s) 0.69 0.72 -0.74; Si(s) -1.31 -0.50 0.17; Si(s) -0.16 3.10 0.22; Ir(s) 2.36 3.19 -0.70; Si(s) 2.55 5.60 0.12"}, "run_times": ["a search for a fragment's poses with the learned potential PET-MAD (101 atoms): 718 s on 16 vCPUs (Intel Xeon).", "relaxations with a learned potential, and not DFT (101 atoms): 14 s on one shared H100.", "rev-vdW-DF2 relaxation of a slab, 6 runs (96 to 101 atoms): 55 to 338 s each on 16 vCPUs (AMD EPYC, Intel Xeon).", "rev-vdW-DF2 single point on a slab, with a search for lower electronic states, 4 runs (96 to 101 atoms): 24 to 505 s each on 16 vCPUs (AMD EPYC, Intel Xeon).", "r²SCAN+rVV10 single point on a slab, with a search for lower electronic states, 2 runs (96 to 101 atoms): 121 to 126 s each on 16 vCPUs (AMD EPYC).", "optB88-vdW single point on a slab, with a search for lower electronic states, 2 runs (96 to 101 atoms): 24 to 42 s each on 16 vCPUs (AMD EPYC).", "RPBE single point on a slab, with a search for lower electronic states, 2 runs (96 to 101 atoms): 22 to 34 s each on 16 vCPUs (AMD EPYC).", "rev-vdW-DF2 force constants of an adsorbate by finite differences in the DFT code (101 atoms): 668 s on 16 vCPUs (Intel Xeon)."]}